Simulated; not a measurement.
{"formula": "InTe", "space_group": "Fm-3m", "property": "shifts of the vibrations at Γ with pressure", "method": {"name": "harmonic modes at Γ, from force constants by displacements in r²SCAN+rVV10, in cells with 2% less and more volume, with the shape and atoms relaxed", "program": "The DFT code, with our own scripts for the modes and their slopes", "known_error": "In our only test on a metal, Sb, the slope was nearly twice the measured one, while in 14 insulators without moments, half of 62 measured slopes, all under 10 cm⁻¹ per GPa, were met within 0.4."}, "notes": ["A Grüneisen parameter is −d ln ν/d ln V, and a slope is that times the frequency over the bulk modulus, both at zero pressure and 0 K.", "In our tests, two codes' Grüneisen parameters differed by up to 0.15 for lines above 170 cm⁻¹, and mostly by up to 0.4 for those from 90 to 150, and none under 90 was compared. For a line near 90 cm⁻¹ that pressure softens fast, they were −5.9 and −4.4.", "The k-points can move a metal's low modes far: in our tests a denser mesh raised one by half in one metal, and made a large imaginary one real in another.", "The values leave out spin–orbit coupling.", "The remaining notes are on the crystal's structure and ground state.", "The measured crystal that matches it was made under high pressure, and may be only metastable at normal pressure.", "A real form can lie above another if it is made at high pressure or temperature. DFT can also misrank two forms, as r²SCAN puts rutile above anatase, and hcp Co above bcc."], "caution": "Some of these results are doubtful; see the notes after them.", "structure": {"cell": {"a": 6.19}, "sites": [["In", "4a", 0, 0, 0], ["Te", "4b", 0.5, 0.5, 0.5]], "relaxed_in": "r²SCAN+rVV10", "starting_structure": "a measured one from the Crystallography Open Database"}, "values": {"highest_mode_slope_cm-1_per_GPa": 6.0, "highest_mode_gruneisen_parameter": 3.4, "least_gruneisen_parameter_of_modes_from_50_cm-1": 3.4, "modes": [{"frequency_cm-1": 88, "symmetry": "T1u", "allowed_in": "infrared", "gruneisen_parameter": 3.4, "slope_cm-1_per_GPa": 6.0, "kinetic_energy_and_motion": "In 53%, Te 47%"}], "bulk_modulus_GPa": 50}, "measured": ["Measured: bulk modulus 69.7 GPa (6-coordinate)."], "ground_state": {"method": "r²SCAN+rVV10", "program": "dft", "energy_above_hull_meV_per_atom": 48, "magnetic_order": "none"}, "notes_on_the_results": {"notes": ["If it's really a metal, free electrons largely hide the infrared lines.", "A separate calculation of its harmonic spectrum, by frozen waves, found no imaginary mode at its own wavevectors.", "The remaining notes are on the crystal's structure and ground state.", "The crystal lies 48 meV per atom above another structure of this formula, one built by analogy with a form of InSe, in space group R3m."]}, "run_times": {"this_property": ["r²SCAN+rVV10 relaxation in a fixed cell, 3 runs (2 atoms, 15×15×15 k-mesh, 1 step): 7 s each on 4 vCPUs (AMD EPYC), summing to 21 s.", "r²SCAN+rVV10 finite-difference Γ-point phonons with their ground state, 3 runs (2 atoms, 15×15×15 k-mesh): 15 to 17 s each on 16 vCPUs (AMD EPYC), summing to 48 s.", "Together these used 14 vCPU-minutes."]}}